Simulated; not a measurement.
{"formula": "YTeS", "space_group": "Immm", "property": "band gap", "method": {"name": "HSE06, without phonons or spin–orbit coupling, but for the values that name the coupling", "program": "dft", "known_error": "In our tests HSE06 closed several narrow gaps, of up to 0.3 eV, and an optical one of 0.75 eV. A zero can also be false where the real crystal has a lower symmetry."}, "notes": ["The calculation keeps the crystal's symmetry, so it could miss a gap that needs orbitals or charges to order, or atoms to pair."], "values": {"band_gap_eV": 0.0, "band_gap_with_spin_orbit_eV": 0.0}, "structure": {"cell": {"a": 4.083, "b": 5.659, "c": 13.545}, "sites": [["Y", "4i", 0, 0, 0.3392], ["Te", "4g", 0, 0.2463, 0], ["S", "4j", 0.5, 0, 0.2134]], "relaxed_in": "r²SCAN+rVV10", "starting_structure": "a calculated one from the Alexandria database"}, "ground_state": {"method": "r²SCAN+rVV10", "program": "dft", "energy_above_hull_meV_per_atom": 46, "band_gap_eV": 0.0, "band_gap_with_spin_orbit_eV": 0.0, "magnetic_order": "none"}, "notes_on_the_results": {"notes": ["When HSE06 is made self-consistent with spin–orbit coupling, any gap is still under 0.05 eV."]}, "run_times": {"this_property": ["HSE06 single point with band energies (6 atoms, 135 k-points, bands at 6 k-points): 18 s on 16 vCPUs (AMD EPYC).", "HSE06+SOC single point with band energies (6 atoms, 135 k-points, bands at 3 k-points): 2.1 min on 16 vCPUs (AMD EPYC).", "Together these used 38 vCPU-minutes."]}}